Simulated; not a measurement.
{"formula": "Sr3Ag3In8", "space_group": "Immm", "property": "plasma frequency and Fermi velocity", "method": {"name": "r²SCAN", "program": "The DFT code and BoltzTraP2 26.3.1", "known_error": "In our tests on 28 metals, its plasma frequencies missed the measured ones by 13% in the median and were mostly too high, most of all in the magnets Fe and FeSn, at 1.7 and 2.6 times the measured."}, "notes": ["BoltzTraP2 interpolated the bands from 755 irreducible k-points. The sums over the Fermi surface are at 300 K, without spin–orbit coupling. The plasma frequency is Drude's, unscreened. All electrons are taken to have one mean free path λ, which isn't calculated. Correlations that make electrons heavier are left out."], "values": {"plasma_frequency_eV": 3.8, "rms_fermi_velocity_1e5_m_per_s": 7.31, "resistivity_times_mean_free_path_1e-16_ohm_m2": 25.5, "lowest_plasma_frequency_eV": 3.35, "highest_plasma_frequency_eV": 4.07, "resistivity_times_mean_free_path_along_best_axis_1e-16_ohm_m2": 21.5, "resistivity_times_mean_free_path_along_worst_axis_1e-16_ohm_m2": 32.6}, "structure": {"cell": {"a": 4.799, "b": 10.915, "c": 13.82}, "sites": [["Sr", "2a", 0, 0, 0], ["Sr", "4i", 0, 0, 0.3038], ["Ag", "2d", 0.5, 0, 0.5], ["Ag", "4h", 0, 0.1846, 0.5], ["In", "8l", 0, 0.2883, 0.1297], ["In", "8l", 0, 0.3642, 0.3427]], "relaxed_in": "r²SCAN", "starting_structure": "a calculated one from the Alexandria database"}, "ground_state": {"method": "r²SCAN", "program": "dft", "energy_above_hull_meV_per_atom": 12, "magnetic_order": "none"}, "notes_on_the_results": {"notes": ["The plasma frequency is 4.07 eV along a, 3.94 along c and 3.35 along b, with a root mean square of 3.80. On their own k-mesh, these sums have 0.27 states per eV and atom at the Fermi level.", "The resistivity times λ is 21.5 × 10⁻¹⁶ Ω m² along a, 24.6 along c and 32.6 along b, with a harmonic mean of 25.5."]}, "run_times": {"this_property": ["r²SCAN single point with band energies, 7 runs (14 atoms, 135 k-points): from 15 s (bands at 54 k-points) to 57 s (bands at 755 k-points) on 16 vCPUs (AMD EPYC), summing to 4.7 min.", "BoltzTraP2, band interpolation and Boltzmann transport, 4 runs (14 atoms, 7 bands): from 4 s (54 irreducible k-points) to 7 s (755 irreducible k-points) on 4 vCPUs (AMD EPYC), summing to 21 s.", "Together these used 77 vCPU-minutes."]}}